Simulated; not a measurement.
{"material": "amorphous SiO₂/largely crystalline HfO₂ with an oxide layer of 50% W and 50% Zr", "family": "dipole layers between amorphous silica and largely crystalline hafnia", "design": {"dopant": "W", "codopant": "Zr", "share": 50}, "added_cations_1e14_per_cm2": {"W": 3.63, "Zr": 3.63}, "method": "Learned potentials made this structure. NEP89 quenched the two films, and PET-MAD relaxed them, and then, with every mass set to 25 u, melted the middle of the stack at 5000 K, held it at 3200 K for 4.5 ps, cooled it to 1400 K in 9 ps and then to 100 K, and relaxed it. r²SCAN at 500 eV (PAW, Γ point, dipole correction) then relaxed it for up to 12 steps, towards 0.12 eV/Å. Atoms tagged 0 stayed where the potentials put them, and those tagged 2 moved as one body. The undoped stacks' and crystalline oxides' values were calculated beforehand in the DFT code, with the same PAW files. A threshold shift is the vacuum step of a blank, which is the same stack with a layer of HfO₂, less this stack's.", "check_against_measurements": "This method missed its check: for six elements, differences between mean shifts were 0.32 V off, where 0.25 was allowed and predicting no change gives 0.44. That supports a large change's direction, and not its size. The other quantities are unchecked. No measured shift was compared for W. No measured shift was compared for Zr.", "limits": "There is no silicon channel, gate metal or fixed charge, and the layer was put at the interface by hand. The potentials have no explicit long-range electrostatics. PET-MAD's energies favour large dipoles more than r²SCAN's do, so it probably exaggerates differences between layers. The slab's free faces can set its gap. The melt's height is fixed by an assumed volume for each oxide, which the added thickness mostly repeats.", "note": "This is one small glass. Its step scatters from glass to glass by 0.6 to 1.2 V, depending on the layer, so only the mean of many is a prediction. A state's shares are as the DFT code divides it among the atoms, and another division would give other shares.", "zero_of_the_shifts": "The blank only adds HfO₂ to HfO₂, which should shift nothing, yet its vacuum step lies 0.26 ± 0.05 V from that of the stack with no layer, for an unknown cause. So the zero of these shifts is unsure by about that much, and those from the blank were mostly more negative than the measured ones. This layer's mean shift is negative from the blank and positive from the stack with no layer, so the calculation doesn't show which way it moves a threshold.", "threshold_shift_of_all_cells_V": {"mean": -0.053, "standard_error": 0.065, "cells": 128, "mean_from_the_stack_with_no_layer": 0.211}, "r2SCAN": {"vacuum_step_hafnia_less_silica_eV": -2.722, "slab_gap_eV": 0.414, "highest_filled_state_shares": {"O": 0.93, "Si": 0.06, "Hf": 0.0, "W": 0.0, "Zr": 0.0}, "lowest_empty_state_shares": {"O": 0.39, "Si": 0.01, "Hf": 0.03, "W": 0.55, "Zr": 0.02}, "threshold_shift_V": 1.197, "largest_force_left_eV_per_angstrom": 0.101, "dopants": {"W": {"effective_coordination_number": 4.22, "oxygen_bond_angstrom": 1.828, "share_of_its_oxygens_on_Si": 0.26, "share_of_its_oxygens_on_Hf": 0.37}, "Zr": {"effective_coordination_number": 4.49, "oxygen_bond_angstrom": 2.018, "share_of_its_oxygens_on_Si": 0.35, "share_of_its_oxygens_on_Hf": 0.47}}, "Si_O_Si_bridges": 42, "oxygens_on_one_Si": 12, "O_O_bonds": 0}, "structure_from_the_learned_potentials": {"cell_angstrom": [10.5, 10.5, 30.0], "elements": "O Si Si O O O Si O O O O Si O Si Si O Si Si O O O Si Si O O O O O O O O O Si O O O Si Si O O O Si O O O O Si O Si O Si O O O O Si O O Si Si O O Si Si O O Si O Si O O O Hf O O Hf O O Hf O O O Hf Hf Hf O O Hf O O Hf O O Hf O O O Hf O O O O O O Hf Hf O O O O O O O O O O O Hf Hf O O O O O O Hf Hf O O Hf O O Hf Hf Hf O O O O Hf O Hf Hf Hf W O O Zr Zr W O W O O O W O O O O O O O O O O O Zr O O O Zr", "tags": "1101111001111010111110111011011110010100000000110000011001111100100100001221221122211221221112221111111221112112122212211121221222112222211112211111111111111111111111111111", "positions_angstrom": [[1.399, 2.448, 9.672], [1.934, 8.288, 9.44], [0.545, 3.571, 8.896], [10.48, 3.169, 17.354], [10.426, 4.486, 10.026], [6.295, 4.469, 12.738], [5.188, 0.918, 12.163], [4.433, 6.752, 5.309], [5.133, 9.379, 5.805], [8.628, 9.324, 10.651], [4.83, 5.484, 9.526], [9.789, 5.667, 10.847], [8.234, 0.073, 15.142], [8.955, 9.348, 6.946], [7.0, 0.784, 14.403], [5.259, 4.156, 5.365], [0.738, 7.952, 12.013], [7.338, 7.098, 16.128], [4.187, 10.172, 12.372], [5.251, 1.252, 10.574], [8.694, 5.17, 11.922], [8.358, 6.497, 8.199], [2.809, 9.788, 11.595], [4.894, 2.257, 12.988], [0.643, 2.728, 12.332], [4.256, 7.725, 7.746], [8.98, 6.572, 9.711], [9.154, 4.782, 15.696], [6.817, 6.023, 8.123], [5.609, 0.458, 15.16], [10.281, 8.364, 13.289], [6.649, 0.203, 12.794], [6.011, 0.314, 9.471], [9.848, 2.943, 7.922], [9.446, 10.3, 8.16], [2.202, 8.525, 12.438], [4.066, 5.213, 5.743], [0.842, 1.773, 11.103], [5.896, 3.523, 7.775], [5.955, 1.586, 5.85], [10.474, 4.151, 5.632], [6.244, 3.152, 6.229], [1.408, 8.662, 7.983], [2.59, 8.597, 5.742], [10.284, 9.016, 6.02], [8.441, 7.936, 7.519], [7.118, 5.211, 11.592], [9.979, 1.021, 10.535], [6.064, 0.06, 6.463], [7.864, 3.404, 6.043], [1.165, 8.214, 6.45], [2.559, 4.74, 5.295], [1.379, 4.453, 7.799], [7.531, 0.856, 9.463], [1.885, 0.58, 11.529], [1.242, 4.994, 6.247], [0.971, 6.608, 6.278], [2.539, 6.762, 9.373], [5.844, 3.348, 13.785], [8.981, 0.134, 9.685], [5.959, 9.328, 10.174], [6.961, 4.37, 10.181], [9.262, 3.897, 6.707], [3.867, 6.323, 8.536], [3.08, 9.27, 10.063], [5.434, 0.229, 7.963], [4.122, 8.143, 6.148], [0.66, 8.496, 10.452], [6.134, 4.733, 8.837], [9.126, 5.378, 7.349], [7.634, 10.082, 6.306], [3.843, 5.244, 7.342], [3.678, 2.31, 19.498], [5.456, 7.692, 22.888], [5.455, 10.415, 22.694], [0.21, 2.267, 19.416], [8.956, 7.691, 22.886], [7.208, 5.205, 24.649], [0.223, 7.448, 19.057], [3.826, 2.228, 17.345], [8.958, 10.415, 22.695], [0.205, 2.765, 24.699], [8.956, 3.912, 24.276], [9.005, 4.828, 20.666], [7.136, 2.248, 19.314], [3.705, 5.206, 24.65], [8.954, 2.441, 22.886], [3.745, 7.399, 19.091], [3.705, 8.014, 24.701], [7.206, 2.764, 24.705], [8.938, 10.014, 20.588], [1.787, 8.824, 18.487], [9.618, 5.608, 18.809], [8.957, 9.162, 24.278], [0.207, 8.014, 24.701], [0.207, 10.456, 24.652], [7.714, 6.173, 17.434], [1.955, 4.988, 20.588], [7.405, 6.311, 20.82], [6.025, 6.541, 15.41], [7.187, 1.001, 20.962], [7.191, 3.779, 20.878], [0.172, 6.305, 20.999], [0.205, 5.206, 24.65], [1.957, 3.912, 24.276], [7.045, 7.531, 19.149], [3.695, 6.322, 20.974], [8.544, 7.351, 15.044], [7.206, 10.454, 24.652], [1.885, 0.963, 18.983], [5.428, 6.181, 19.102], [8.958, 5.165, 22.692], [2.018, 3.496, 18.886], [1.957, 10.414, 22.695], [5.457, 5.166, 22.693], [5.457, 2.441, 22.889], [5.421, 3.348, 19.193], [5.457, 3.912, 24.276], [7.206, 6.577, 23.176], [0.33, 3.71, 20.838], [0.195, 0.985, 21.042], [7.163, 8.968, 20.728], [1.957, 2.44, 22.887], [10.461, 7.398, 16.91], [3.706, 2.765, 24.702], [3.706, 1.325, 23.177], [5.466, 4.845, 20.603], [7.207, 8.014, 24.703], [1.955, 5.166, 22.693], [1.956, 9.162, 24.277], [8.927, 3.254, 19.322], [3.546, 8.954, 20.56], [0.205, 6.576, 23.175], [5.457, 9.162, 24.278], [0.205, 1.326, 23.176], [1.956, 7.692, 22.885], [3.706, 10.456, 24.653], [2.752, 4.595, 15.997], [1.478, 8.812, 15.396], [1.894, 10.117, 20.532], [0.23, 8.936, 20.583], [7.205, 1.326, 23.178], [3.706, 6.577, 23.175], [5.367, 10.006, 20.611], [8.911, 4.432, 17.34], [1.874, 1.087, 16.03], [7.124, 8.518, 16.935], [2.004, 3.043, 16.792], [7.079, 8.728, 11.592], [10.446, 7.52, 15.072], [3.868, 6.795, 17.05], [1.743, 9.929, 16.771], [5.415, 8.694, 18.966], [6.717, 6.804, 11.603], [3.554, 6.579, 14.259], [4.238, 5.781, 15.575], [0.695, 6.102, 14.587], [1.954, 6.316, 19.059], [5.074, 4.089, 14.986], [5.178, 0.854, 19.152], [10.465, 10.192, 17.11], [3.637, 3.796, 20.886], [3.593, 9.762, 17.028], [3.603, 0.995, 21.081], [7.45, 3.45, 17.37], [9.061, 0.772, 19.015], [0.438, 6.393, 11.72], [8.444, 10.112, 17.163], [7.105, 2.403, 14.26], [8.873, 8.582, 18.89], [7.001, 0.897, 17.567], [5.013, 0.646, 17.016]]}, "structure_after_r2SCAN": {"cell_angstrom": [10.5, 10.5, 30.0], "elements": "O Si Si O O O Si O O O O Si O Si Si O Si Si O O O Si Si O O O O O O O O O Si O O O Si Si O O O Si O O O O Si O Si O Si O O O O Si O O Si Si O O Si Si O O Si O Si O O O Hf O O Hf O O Hf O O O Hf Hf Hf O O Hf O O Hf O O Hf O O O Hf O O O O O O Hf Hf O O O O O O O O O O O Hf Hf O O O O O O Hf Hf O O Hf O O Hf Hf Hf O O O O Hf O Hf Hf Hf W O O Zr Zr W O W O O O W O O O O O O O O O O O Zr O O O Zr", "tags": "1101111001111010111110111011011110010100000000110000011001111100100100001221221122211221221112221111111221112112122212211121221222112222211112211111111111111111111111111111", "positions_angstrom": [[1.397, 2.513, 9.743], [1.887, 8.221, 9.424], [0.545, 3.571, 8.896], [9.754, 2.919, 16.881], [10.288, 4.437, 9.982], [6.191, 4.468, 12.718], [4.968, 0.885, 11.993], [4.433, 6.752, 5.309], [5.133, 9.379, 5.805], [8.639, 9.403, 10.622], [4.834, 5.493, 9.525], [9.721, 5.61, 10.842], [7.846, -0.09, 14.89], [8.955, 9.348, 6.946], [6.656, 0.719, 14.185], [5.259, 4.156, 5.365], [0.54, 7.913, 11.903], [6.646, 6.933, 15.69], [3.985, 10.17, 12.345], [5.078, 1.2, 10.425], [8.634, 5.172, 11.955], [8.358, 6.497, 8.199], [2.601, 9.78, 11.597], [4.671, 2.266, 12.75], [0.567, 2.744, 12.424], [4.256, 7.725, 7.746], [8.928, 6.571, 9.735], [8.396, 4.552, 15.225], [6.817, 6.023, 8.123], [5.21, 0.312, 14.801], [9.826, 8.204, 13.008], [6.459, 0.223, 12.58], [5.995, 0.289, 9.448], [9.848, 2.943, 7.922], [9.446, 10.3, 8.16], [1.883, 8.603, 12.493], [4.066, 5.213, 5.743], [0.752, 1.864, 11.165], [5.896, 3.523, 7.775], [5.955, 1.586, 5.85], [10.474, 4.151, 5.632], [6.244, 3.152, 6.229], [1.408, 8.662, 7.983], [2.59, 8.597, 5.742], [10.284, 9.016, 6.02], [8.441, 7.936, 7.519], [7.061, 5.205, 11.587], [9.883, 1.179, 10.499], [6.064, 0.06, 6.463], [7.864, 3.404, 6.043], [1.165, 8.214, 6.45], [2.559, 4.74, 5.295], [1.379, 4.453, 7.799], [7.484, 0.893, 9.449], [1.722, 0.57, 11.456], [1.242, 4.994, 6.247], [0.971, 6.608, 6.278], [2.509, 6.713, 9.344], [5.572, 3.312, 13.621], [8.959, 0.219, 9.657], [5.977, 9.309, 10.16], [6.946, 4.348, 10.185], [9.262, 3.897, 6.707], [3.867, 6.323, 8.536], [2.99, 9.172, 10.135], [5.434, 0.229, 7.963], [4.122, 8.143, 6.148], [0.555, 8.426, 10.355], [6.134, 4.733, 8.837], [9.126, 5.378, 7.349], [7.634, 10.082, 6.306], [3.843, 5.244, 7.342], [2.953, 1.993, 19.003], [4.726, 7.362, 22.429], [4.725, 10.085, 22.236], [-0.5, 1.958, 18.952], [8.226, 7.361, 22.428], [6.478, 4.876, 24.19], [-0.48, 7.147, 18.66], [3.102, 1.935, 16.858], [8.228, 10.085, 22.236], [-0.525, 2.435, 24.24], [8.226, 3.583, 23.817], [8.279, 4.512, 20.207], [6.43, 1.958, 18.885], [2.975, 4.876, 24.19], [8.224, 2.111, 22.428], [3.003, 7.113, 18.648], [2.975, 7.684, 24.242], [6.475, 2.434, 24.246], [8.227, 9.679, 20.168], [1.164, 8.485, 18.164], [8.88, 5.318, 18.366], [8.227, 8.832, 23.819], [-0.524, 7.684, 24.242], [-0.523, 10.126, 24.193], [6.991, 5.943, 16.96], [1.238, 4.648, 20.121], [6.678, 5.999, 20.38], [5.297, 6.514, 14.959], [6.446, 0.695, 20.519], [6.466, 3.478, 20.431], [-0.557, 5.984, 20.552], [-0.525, 4.876, 24.19], [1.226, 3.582, 23.817], [6.311, 7.216, 18.709], [2.968, 5.989, 20.527], [7.87, 7.2, 14.623], [6.476, 10.125, 24.193], [1.183, 0.61, 18.486], [4.703, 5.861, 18.649], [8.228, 4.836, 22.233], [1.282, 3.157, 18.404], [1.227, 10.084, 22.236], [4.726, 4.836, 22.234], [4.726, 2.111, 22.43], [4.703, 3.027, 18.743], [4.726, 3.582, 23.817], [6.475, 6.247, 22.717], [-0.387, 3.393, 20.378], [-0.489, 0.685, 20.586], [6.433, 8.664, 20.292], [1.226, 2.11, 22.428], [9.711, 7.141, 16.568], [2.976, 2.435, 24.243], [2.976, 0.996, 22.718], [4.724, 4.529, 20.137], [6.476, 7.684, 24.244], [1.225, 4.836, 22.234], [1.226, 8.832, 23.818], [8.223, 2.941, 18.878], [2.852, 8.636, 20.183], [-0.525, 6.246, 22.716], [4.727, 8.832, 23.819], [-0.526, 0.996, 22.717], [1.225, 7.362, 22.426], [2.976, 10.126, 24.194], [2.185, 4.326, 15.621], [0.841, 8.491, 15.146], [1.198, 9.789, 20.077], [-0.476, 8.626, 20.19], [6.475, 0.996, 22.719], [2.975, 6.247, 22.716], [4.644, 9.699, 20.15], [8.211, 4.168, 16.866], [1.146, 0.777, 15.584], [6.448, 8.32, 16.551], [1.298, 2.78, 16.241], [7.132, 8.706, 11.551], [9.787, 7.275, 14.736], [3.139, 6.6, 16.617], [1.097, 9.694, 16.449], [4.689, 8.371, 18.544], [6.674, 6.795, 11.573], [2.87, 6.24, 13.797], [3.596, 5.581, 15.163], [0.025, 5.835, 14.32], [1.229, 5.974, 18.61], [4.637, 3.988, 14.754], [4.434, 0.531, 18.676], [9.836, 9.868, 16.888], [2.905, 3.468, 20.408], [2.944, 9.509, 16.643], [2.869, 0.693, 20.613], [6.744, 3.205, 16.946], [8.363, 0.474, 18.631], [0.424, 6.33, 11.649], [7.821, 9.843, 16.84], [6.762, 2.335, 14.205], [8.166, 8.262, 18.527], [6.339, 0.626, 17.202], [4.364, 0.389, 16.55]]}, "run_times": ["melt and quench of 2 cells with the learned potential PET-MAD, 64 runs (172 atoms): 2,809 to 6,011 s each on 4 vCPUs (AMD EPYC, Intel Xeon).", "r²SCAN relaxation, 128 runs (172 atoms): 131 to 934 s each on 16 vCPUs (AMD EPYC, Intel Xeon).", "HSE06 single point, 4 runs (172 atoms): 763 to 1,164 s each on 16 vCPUs (Intel Xeon)."]}